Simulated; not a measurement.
{"formula": "CaAl2O4", "space_group": "P6_3", "property": "Raman spectrum", "method": {"name": "harmonic modes at Γ, from force constants, Born charges and Raman tensors by perturbation theory in r²SCAN, with Placzek's formula for a powder's areas at 532 nm and 300 K, off resonance", "program": "The DFT code, with our own scripts for the modes, their symmetries and their areas", "known_error": "In our tests on 40 insulators, half of 110 measured Raman lines were met within 1.4%, and nine in ten within 7%; the line of largest area was the one that is measured strongest in 8 of 10 crystals (whose spectra we took from memory), and no efficiency was set against a measured one."}, "notes": ["Strongest means of largest area. Widths aren't calculated, and a narrow line may stand taller.", "Only a few kinds of bond are examined in naming a mode's motion, so it may also stretch others.", "The remaining notes are on the crystal's structure and ground state.", "A real form can lie above another if it is made at high pressure or temperature. DFT can also misrank two forms, as r²SCAN puts rutile above anatase, and hcp Co above bcc.", "The gap in r²SCAN is typically 20 to 30% too narrow, by our tests."], "caution": "The crystal's structure or ground state is in some doubt; see the notes after the results.", "structure": {"cell": {"a": 8.745, "c": 8.094}, "sites": [["Ca", "2a", 0, 0, 0], ["Ca", "2b", "1/3", "2/3", 0.0031], ["Ca", "2b", "1/3", "2/3", 0.5708], ["Al", "6c", 0.0207, 0.3392, 0.705], ["Al", "6c", 0.0278, 0.3419, 0.3118], ["O", "6c", 0.0984, 0.553, 0.787], ["O", "6c", 0.111, 0.2244, 0.8033], ["O", "6c", 0.1216, 0.3837, 0.5092], ["O", "6c", 0.2081, 0.7909, 0.1768]], "relaxed_in": "r²SCAN", "starting_structure": "a calculated one from the Materials Project"}, "values": {"lines_allowed_by_symmetry": 61, "strongest_line_cm-1": 519, "strongest_line_percent_of_area": 35, "strongest_line_efficiency_1e-9_per_cm_per_sr": 27, "total_efficiency_1e-9_per_cm_per_sr": 76, "lines": [{"frequency_cm-1": 54, "symmetry": "E2", "area_percent_of_strongest": 9, "kinetic_energy_and_motion": "O 49%, Ca 35%, Al 16%"}, {"frequency_cm-1": 105, "symmetry": "E1", "area_percent_of_strongest": 10, "kinetic_energy_and_motion": "O 54%, Ca 28%, Al 18%"}, {"frequency_cm-1": 124, "symmetry": "E1", "area_percent_of_strongest": 3, "kinetic_energy_and_motion": "O 50%, Ca 42%"}, {"frequency_cm-1": 127, "symmetry": "E2", "area_percent_of_strongest": 9, "kinetic_energy_and_motion": "O 44%, Ca 40%, Al 16%"}, {"frequency_cm-1": 135, "symmetry": "E1", "area_percent_of_strongest": 7, "kinetic_energy_and_motion": "O 64%, Al 19%, Ca 17%"}, {"frequency_cm-1": 138, "symmetry": "A", "area_percent_of_strongest": 42, "kinetic_energy_and_motion": "Ca 77%"}, {"frequency_cm-1": 139, "symmetry": "E2", "area_percent_of_strongest": 1, "kinetic_energy_and_motion": "O 44%, Ca 34%, Al 21%"}, {"frequency_cm-1": 160, "symmetry": "E2", "area_percent_of_strongest": 1, "kinetic_energy_and_motion": "O 41%, Ca 31%, Al 28%"}, {"frequency_cm-1": 168, "symmetry": "A", "area_percent_of_strongest": 7, "kinetic_energy_and_motion": "Ca 65%, O 27%"}, {"frequency_cm-1": 170, "symmetry": "E1", "area_percent_of_strongest": 3, "kinetic_energy_and_motion": "Ca 63%, O 29%"}, {"frequency_cm-1": 188, "symmetry": "E2", "area_percent_of_strongest": 3, "kinetic_energy_and_motion": "Ca 69%, O 21%"}, {"frequency_cm-1": 193, "symmetry": "A", "area_percent_of_strongest": 1, "kinetic_energy_and_motion": "Al 48%, O 45%"}, {"frequency_cm-1": 214, "symmetry": "A", "area_percent_of_strongest": "<1", "kinetic_energy_and_motion": "Ca 75%, O 19%"}, {"frequency_cm-1": 223, "symmetry": "E2", "area_percent_of_strongest": 1, "kinetic_energy_and_motion": "O 61%, Al 26%"}, {"frequency_cm-1": 223, "symmetry": "A", "area_percent_of_strongest": 2, "kinetic_energy_and_motion": "O 61%, Al 23%, Ca 16%"}, {"frequency_cm-1": 226, "symmetry": "E1", "area_percent_of_strongest": "<1", "kinetic_energy_and_motion": "O 52%, Ca 30%, Al 18%"}, {"frequency_cm-1": 245, "symmetry": "E2", "area_percent_of_strongest": "<1", "kinetic_energy_and_motion": "O 66%, Al 24%"}, {"frequency_cm-1": 246, "symmetry": "A", "area_percent_of_strongest": 4, "kinetic_energy_and_motion": "O 59%, Al 22%, Ca 19%"}, {"frequency_cm-1": 253, "symmetry": "E1", "area_percent_of_strongest": "<1", "kinetic_energy_and_motion": "O 49%, Al 29%, Ca 22%"}, {"frequency_cm-1": 275, "symmetry": "E2", "area_percent_of_strongest": 1, "kinetic_energy_and_motion": "O 64%, Al 26%"}, {"frequency_cm-1": 283, "symmetry": "A", "area_percent_of_strongest": 4, "kinetic_energy_and_motion": "O 85%"}, {"frequency_cm-1": 291, "symmetry": "E1", "area_percent_of_strongest": 1, "kinetic_energy_and_motion": "Ca 45%, O 36%, Al 19%"}, {"frequency_cm-1": 304, "symmetry": "A", "area_percent_of_strongest": 1, "kinetic_energy_and_motion": "O 69%, Al 28%"}, {"frequency_cm-1": 306, "symmetry": "E2", "area_percent_of_strongest": "<1", "kinetic_energy_and_motion": "O 73%, Al 24%"}, {"frequency_cm-1": 315, "symmetry": "E1", "area_percent_of_strongest": 7, "kinetic_energy_and_motion": "O 71%, Al 25%"}, {"frequency_cm-1": 347, "symmetry": "E2", "area_percent_of_strongest": 2, "kinetic_energy_and_motion": "Ca 43%, O 37%, Al 20%"}, {"frequency_cm-1": 363, "symmetry": "E1", "area_percent_of_strongest": 3, "kinetic_energy_and_motion": "O 67%, Al 29%"}, {"frequency_cm-1": 364, "symmetry": "A", "area_percent_of_strongest": "<1", "kinetic_energy_and_motion": "O 65%, Al 29%"}, {"frequency_cm-1": 385, "symmetry": "E2", "area_percent_of_strongest": "<1", "kinetic_energy_and_motion": "O 67%, Al 31%"}, {"frequency_cm-1": 399, "symmetry": "A", "area_percent_of_strongest": 7, "kinetic_energy_and_motion": "O 69%, Al 28%"}, {"frequency_cm-1": 412, "symmetry": "E1", "area_percent_of_strongest": 2, "kinetic_energy_and_motion": "O 68%, Al 22%"}, {"frequency_cm-1": 424, "symmetry": "A", "area_percent_of_strongest": 3, "kinetic_energy_and_motion": "Al 50%, O 49%"}, {"frequency_cm-1": 427, "symmetry": "E2", "area_percent_of_strongest": 2, "kinetic_energy_and_motion": "O 56%, Al 41%"}, {"frequency_cm-1": 432, "symmetry": "E1", "area_percent_of_strongest": 2, "kinetic_energy_and_motion": "O 53%, Al 43%"}, {"frequency_cm-1": 450, "symmetry": "E1", "area_percent_of_strongest": 2, "kinetic_energy_and_motion": "O 62%, Al 34%"}, {"frequency_cm-1": 451, "symmetry": "A", "area_percent_of_strongest": 6, "kinetic_energy_and_motion": "O 65%, Al 34%"}, {"frequency_cm-1": 451, "symmetry": "E2", "area_percent_of_strongest": 3, "kinetic_energy_and_motion": "O 76%, Al 20%"}, {"frequency_cm-1": 519, "symmetry": "A", "area_percent_of_strongest": 100, "kinetic_energy_and_motion": "O 94%"}, {"frequency_cm-1": 532, "symmetry": "E1", "area_percent_of_strongest": 1, "kinetic_energy_and_motion": "O 64%, Al 35%"}, {"frequency_cm-1": 535, "symmetry": "E2", "area_percent_of_strongest": 1, "kinetic_energy_and_motion": "O 69%, Al 30%"}, {"frequency_cm-1": 574, "symmetry": "E1", "area_percent_of_strongest": 2, "kinetic_energy_and_motion": "O 60%, Al 39%"}, {"frequency_cm-1": 603, "symmetry": "E2", "area_percent_of_strongest": "<1", "kinetic_energy_and_motion": "O 63%, Al 36%; stretches Al–O"}, {"frequency_cm-1": 622, "symmetry": "A", "area_percent_of_strongest": "<1", "kinetic_energy_and_motion": "Al 57%, O 43%; stretches Al–O"}, {"frequency_cm-1": 639, "symmetry": "E2", "area_percent_of_strongest": 2, "kinetic_energy_and_motion": "Al 70%, O 29%; stretches Al–O"}, {"frequency_cm-1": 647, "symmetry": "E1", "area_percent_of_strongest": 2, "kinetic_energy_and_motion": "Al 59%, O 41%; stretches Al–O"}, {"frequency_cm-1": 670, "symmetry": "E1", "area_percent_of_strongest": 2, "kinetic_energy_and_motion": "Al 57%, O 42%; stretches Al–O"}, {"frequency_cm-1": 687, "symmetry": "E2", "area_percent_of_strongest": "<1", "kinetic_energy_and_motion": "Al 58%, O 42%; stretches Al–O"}, {"frequency_cm-1": 712, "symmetry": "A", "area_percent_of_strongest": 1, "kinetic_energy_and_motion": "Al 60%, O 40%; stretches Al–O"}, {"frequency_cm-1": 749, "symmetry": "A", "area_percent_of_strongest": "<1", "kinetic_energy_and_motion": "O 54%, Al 46%; stretches Al–O"}, {"frequency_cm-1": 765, "symmetry": "A", "area_percent_of_strongest": "<1", "kinetic_energy_and_motion": "O 78%, Al 21%; stretches Al–O"}, {"frequency_cm-1": 793, "symmetry": "E1", "area_percent_of_strongest": 4, "kinetic_energy_and_motion": "O 71%, Al 29%; stretches Al–O"}, {"frequency_cm-1": 799, "symmetry": "A", "area_percent_of_strongest": "<1", "kinetic_energy_and_motion": "O 70%, Al 30%; stretches Al–O"}, {"frequency_cm-1": 800, "symmetry": "E2", "area_percent_of_strongest": 1, "kinetic_energy_and_motion": "O 72%, Al 28%; stretches Al–O"}, {"frequency_cm-1": 804, "symmetry": "E2", "area_percent_of_strongest": 6, "kinetic_energy_and_motion": "O 71%, Al 29%; stretches Al–O"}, {"frequency_cm-1": 806, "symmetry": "A", "area_percent_of_strongest": "<1", "kinetic_energy_and_motion": "O 69%, Al 31%; stretches Al–O"}, {"frequency_cm-1": 807, "symmetry": "E1", "area_percent_of_strongest": 1, "kinetic_energy_and_motion": "O 72%, Al 28%; stretches Al–O"}, {"frequency_cm-1": 842, "symmetry": "A", "area_percent_of_strongest": "<1", "kinetic_energy_and_motion": "O 86%; stretches Al–O"}, {"frequency_cm-1": 849, "symmetry": "E2", "area_percent_of_strongest": "<1", "kinetic_energy_and_motion": "O 74%, Al 25%; stretches Al–O"}, {"frequency_cm-1": 858, "symmetry": "E1", "area_percent_of_strongest": "<1", "kinetic_energy_and_motion": "O 74%, Al 25%; stretches Al–O"}, {"frequency_cm-1": 869, "symmetry": "E1", "area_percent_of_strongest": 1, "kinetic_energy_and_motion": "O 79%, Al 20%; stretches Al–O"}, {"frequency_cm-1": 874, "symmetry": "E2", "area_percent_of_strongest": "<1", "kinetic_energy_and_motion": "O 80%, Al 20%; stretches Al–O"}], "optical_modes_by_where_symmetry_allows_them": {"Raman": "21E2", "Raman and infrared": "20A + 20E1", "neither Raman nor infrared": "21B"}, "mean_electronic_permittivity": 2.77}, "ground_state": {"method": "r²SCAN", "program": "dft", "energy_above_hull_meV_per_atom": 20, "magnetic_order": "none"}, "notes_on_the_results": {"notes": ["In the vibration at 519 cm⁻¹, with the largest move of an atom taken as 0.1 Å, the first-order changes of length include +0.02 to +0.06 Å for Al–O (1.75 to 1.77 Å long) and −0.11 to −0.04 Å for Ca–O (2.28 to 2.50 Å long, and changing most at 2.35).", "For the three strongest lines, the sites with at least 15% of the kinetic energy are: O4 (30%), O2 (29%) and O3 (21%) in the A line at 519 cm⁻¹; Ca1 (40%) and Ca3 (34%) in the A line at 138 cm⁻¹; Ca1 (25%), O2 (22%) and O4 (18%) in the E1 line at 105 cm⁻¹. An element's sites are numbered in the structure's order.", "Polar modes are given at their transverse frequencies, with only the Raman area that is scattered within about 15 cm⁻¹ of those. Their longitudinal and oblique waves scatter at other frequencies, up to 926 cm⁻¹, and are left out of the lines, the total and the shares.", "A separate calculation of its harmonic spectrum, by frozen waves, found no imaginary mode at its own wavevectors.", "The remaining notes are on the crystal's structure and ground state.", "The crystal lies 20 meV per atom above another structure of this formula, one from the Materials Project in space group P2_1/m."]}, "run_times": {"this_property": ["r²SCAN DFPT Γ-point phonons, permittivity and Born charges with their ground state (42 atoms, 3×3×3 k-mesh, further k-points of its own for the field's response): 2.8 min on 16 vCPUs (AMD EPYC).", "r²SCAN DFPT Raman tensors and χ⁽²⁾ with their ground state (42 atoms, 2×2×2 k-mesh, 3×3×3 k-mesh for the density and further k-points of its own for the field's response): 2.5 min on 16 vCPUs (AMD EPYC).", "Together these used 85 vCPU-minutes."]}}